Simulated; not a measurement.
{"formula": "La3PSe6", "space_group": "Cmc2_1", "property": "Bader charges", "method": {"name": "r²SCAN+rVV10, with Bader's analysis of the density", "program": "our DFT code", "known_error": "In our tests on over 100 crystals, our DFT code's and VASP's mean charges of an element differed by 0.01 e in the median, and by about 0.3 e at most, in perchlorates, where our DFT code's match a calculation with all the electrons."}, "notes": ["Sites are numbered by element in the order of the structure's list, and are given only where an element's atoms differ by 0.05 e or more.", "A Bader charge is not an oxidation state: in a salt it's usually smaller, and in an alloy it also counts how the atoms share the space.", "Our own script averages the atoms' charges, and gives any maximum of the density on a bond between two like atoms of a non-metal or metalloid to those atoms.", "The remaining notes are on the crystal's structure and ground state.", "The gap in r²SCAN+rVV10 is typically 20 to 30% too narrow, by our tests."], "structure": {"cell": {"a": 11.411, "b": 14.042, "c": 7.535}, "sites": [["La", "4a", 0, 0.1045, 0], ["La", "8b", 0.1868, 0.3999, 0.0688], ["P", "4a", 0, 0.3186, 0.6541], ["Se", "4a", 0, 0.2813, 0.2193], ["Se", "4a", 0, 0.4698, 0.794], ["Se", "8b", 0.161, 0.0228, 0.2853], ["Se", "8b", 0.1595, 0.2454, 0.7796]], "relaxed_in": "r²SCAN+rVV10", "starting_structure": "a calculated one from the Alexandria database"}, "values": {"mean_charges_e": {"La": 1.86, "P": 0.43, "Se": -1.0}, "charges_of_unlike_sites_e": {"Se1": -1.12, "Se2": -0.85, "Se3": -1.21, "Se4": -0.8}, "mean_basin_volumes_Å3": {"La": 22.5, "P": 22.2, "Se": 35.3}}, "ground_state": {"method": "r²SCAN+rVV10", "program": "our DFT code", "energy_above_hull_meV_per_atom": 133, "magnetic_order": "none"}, "run_times": {"this_property": ["Our DFT code, r²SCAN+rVV10 single point with Bader charges (20 atoms, 72 k-points): 35 s on 16 vCPUs (AMD EPYC)."]}}